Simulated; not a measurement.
{"material": "amorphous SiO₂/largely crystalline HfO₂ with an oxide layer of 75% Sm and 25% Ga", "family": "dipole layers between amorphous silica and largely crystalline hafnia", "design": {"dopant": "Sm", "codopant": "Ga", "share": 25}, "added_cations_1e14_per_cm2": {"Ga": 1.81, "Sm": 5.44}, "method": "Learned potentials made this structure. NEP89 quenched the two films, and PET-MAD relaxed them, and then, with every mass set to 25 u, melted the middle of the stack at 5000 K, held it at 3200 K for 4.5 ps, cooled it to 1400 K in 9 ps and then to 100 K, and relaxed it. r²SCAN in our DFT code at 500 eV (PAW, Γ point, dipole correction) then relaxed it for up to 12 steps, towards 0.12 eV/Å. Atoms tagged 0 stayed where the potentials put them, and those tagged 2 moved as one body. The undoped stacks' and crystalline oxides' values were calculated beforehand in our DFT code, with the same PAW files. A threshold shift is the vacuum step of a blank, which is the same stack with a layer of HfO₂, less this stack's. The learned potential is poor for open 4f shells, so it melted Y in place of Sm, and only the DFT relaxation tells the two apart. There Sm is trivalent, with its 4f electrons held in the core, so their levels are left out of the gap.", "check_against_measurements": "This method missed its check: for six elements, differences between mean shifts were 0.32 V off, where 0.25 was allowed and predicting no change gives 0.44. That supports a large change's direction, and not its size. The other quantities are unchecked. No measured shift was compared for Ga. No measured shift was compared for Sm.", "limits": "There is no silicon channel, gate metal or fixed charge, and the layer was put at the interface by hand. The potentials have no explicit long-range electrostatics. PET-MAD's energies favour large dipoles more than r²SCAN's do, so it probably exaggerates differences between layers. The slab's free faces can set its gap. The melt's height is fixed by an assumed volume for each oxide, which the added thickness mostly repeats.", "note": "This is one small glass. Its step scatters from glass to glass by 0.6 to 1.2 V, depending on the layer, so only the mean of many is a prediction. A state's shares are as our DFT code divides it among the atoms, and another division would give other shares.", "caution": "Some of these results are doubtful; see the notes after them.", "zero_of_the_shifts": "The blank only adds HfO₂ to HfO₂, which should shift nothing, yet its vacuum step lies 0.26 ± 0.05 V from that of the stack with no layer, for an unknown cause. So the zero of these shifts is unsure by about that much, and those from the blank were mostly more negative than the measured ones.", "threshold_shift_of_all_cells_V": {"mean": -0.354, "standard_error": 0.072, "cells": 126, "mean_from_the_stack_with_no_layer": -0.102}, "r2SCAN": {"vacuum_step_hafnia_less_silica_eV": -0.266, "slab_gap_eV": 3.334, "highest_filled_state_shares": {"Si": 0.0, "O": 0.95, "Hf": 0.05, "Sm": 0.0, "Ga": 0.0}, "lowest_empty_state_shares": {"Si": 0.05, "O": 0.44, "Hf": 0.0, "Sm": 0.45, "Ga": 0.05}, "threshold_shift_V": -1.36, "largest_force_left_eV_per_angstrom": 0.071, "dopants": {"Ga": {"effective_coordination_number": 3.94, "oxygen_bond_angstrom": 1.866, "share_of_its_oxygens_on_Si": 0.75, "share_of_its_oxygens_on_Hf": 0.25}, "Sm": {"effective_coordination_number": 5.98, "oxygen_bond_angstrom": 2.387, "share_of_its_oxygens_on_Si": 0.48, "share_of_its_oxygens_on_Hf": 0.56}}, "Si_O_Si_bridges": 40, "oxygens_on_one_Si": 16, "O_O_bonds": 0}, "structure_from_the_learned_potentials": {"cell_angstrom": [10.5, 10.5, 29.0], "elements": "Si Si O O Si O O Si O Si Si Si O O O O Si Si O O O O Si O O O O O Si O Si O O O O O Si O Si O Si O O O O O O O O O Si O Si Si Si Si O Si O O O O O Si Si O O O O O O Si O O O O O O Hf O O O O O Hf O O Hf O Hf O O Hf O O O Hf Hf O Hf Hf O O Hf O O O O Hf Hf O Hf Hf Hf O O O O Hf O O O O O O O Hf O Hf Hf O O Hf O O O O Hf Hf Hf O Hf O O O O Sm Ga Sm Sm O O Sm O O O O O Sm O Sm Ga O O", "tags": "10011110111001011101001010100101101010011100011111101000111000010011101011221221211222222111112112122221121222212121111222111111212221212121112211111111111111111111", "positions_angstrom": [[7.238, 0.973, 12.629], [10.06, 7.42, 6.392], [2.42, 7.739, 7.531], [3.739, 7.755, 9.709], [10.134, 0.065, 13.982], [0.509, 3.391, 9.502], [6.438, 3.714, 10.697], [6.4, 3.985, 6.939], [6.926, 0.596, 11.097], [2.25, 0.29, 12.054], [0.412, 4.01, 13.037], [7.18, 6.887, 6.086], [9.618, 8.591, 7.444], [3.201, 1.556, 12.388], [2.889, 2.609, 8.455], [0.679, 9.012, 9.824], [9.704, 3.078, 10.396], [7.367, 4.697, 9.722], [6.654, 5.325, 5.996], [4.692, 3.756, 12.807], [2.307, 5.9, 5.735], [6.117, 7.909, 5.355], [6.294, 3.809, 12.323], [0.992, 3.598, 6.929], [4.09, 4.906, 9.979], [8.722, 7.001, 5.526], [10.279, 9.038, 14.547], [6.251, 1.048, 8.502], [8.091, 9.01, 7.809], [7.256, 2.596, 12.91], [3.432, 8.661, 8.381], [1.767, 0.692, 10.589], [3.214, 9.477, 12.122], [0.709, 1.144, 8.376], [8.879, 4.476, 10.31], [4.889, 4.062, 7.508], [3.363, 2.848, 13.288], [2.571, 5.163, 8.209], [4.986, 8.916, 5.98], [3.239, 7.436, 15.327], [1.37, 10.382, 9.247], [2.076, 3.852, 13.045], [0.806, 8.001, 5.488], [0.138, 6.085, 7.153], [6.625, 2.439, 6.357], [4.158, 7.514, 17.94], [8.73, 1.861, 9.82], [9.975, 0.695, 19.208], [10.247, 2.965, 11.944], [6.964, 6.214, 9.991], [3.777, 6.429, 10.667], [2.778, 10.134, 8.373], [9.744, 8.274, 15.926], [1.266, 2.675, 8.264], [3.678, 4.028, 8.575], [6.469, 0.862, 6.878], [9.943, 9.174, 17.247], [6.839, 9.001, 15.184], [0.057, 5.556, 12.684], [7.447, 4.266, 8.138], [7.717, 10.283, 6.822], [4.834, 8.659, 7.587], [3.55, 8.438, 5.294], [7.504, 0.745, 9.603], [1.484, 5.181, 6.983], [7.299, 7.582, 7.572], [2.398, 6.433, 11.573], [8.031, 9.726, 9.267], [7.071, 0.097, 15.394], [5.354, 0.035, 5.953], [4.931, 6.711, 11.863], [2.321, 7.546, 5.916], [6.158, 8.516, 13.742], [2.105, 4.494, 20.071], [3.484, 4.398, 23.655], [5.929, 7.893, 23.703], [5.069, 9.563, 19.284], [6.249, 6.141, 21.891], [7.366, 0.893, 22.171], [6.975, 5.169, 12.899], [3.528, 6.138, 21.695], [8.143, 8.038, 15.415], [10.199, 6.717, 15.826], [8.783, 9.64, 21.694], [7.366, 4.392, 22.177], [8.737, 7.893, 23.652], [3.483, 0.894, 23.646], [2.117, 7.89, 22.173], [5.924, 0.888, 23.696], [8.406, 6.039, 19.547], [2.327, 0.939, 19.96], [10.172, 3.84, 14.489], [6.118, 8.026, 18.373], [2.345, 4.976, 15.479], [8.73, 0.895, 23.647], [2.369, 9.769, 17.651], [5.145, 1.238, 15.247], [10.031, 6.14, 23.28], [8.589, 7.304, 12.171], [2.118, 4.392, 22.177], [4.782, 9.638, 23.274], [6.248, 2.643, 21.889], [1.003, 9.641, 21.893], [3.508, 5.8, 16.883], [10.223, 1.03, 15.273], [5.928, 4.388, 23.706], [10.018, 5.041, 18.878], [8.776, 2.646, 21.695], [4.78, 6.139, 23.282], [2.114, 0.893, 22.175], [3.527, 2.649, 21.696], [6.28, 4.455, 16.845], [7.369, 7.89, 22.176], [3.161, 2.922, 19.258], [0.998, 6.14, 21.886], [9.92, 7.574, 19.541], [3.906, 10.074, 14.735], [6.956, 6.148, 18.075], [8.758, 2.508, 19.335], [8.735, 4.398, 23.652], [3.53, 9.638, 21.69], [0.997, 2.641, 21.885], [1.726, 6.085, 17.782], [4.8, 0.466, 17.005], [9.785, 2.689, 17.47], [5.142, 5.482, 15.622], [9.007, 9.438, 19.378], [7.435, 9.588, 18.137], [10.03, 9.64, 23.282], [1.079, 6.24, 19.584], [0.679, 7.888, 23.702], [0.673, 0.893, 23.704], [4.779, 2.641, 23.281], [2.123, 7.956, 20.064], [0.678, 4.389, 23.703], [4.422, 4.316, 17.973], [3.486, 7.892, 23.645], [3.103, 9.641, 19.573], [10.028, 2.641, 23.279], [3.758, 8.999, 16.413], [4.844, 1.926, 19.419], [6.109, 0.82, 18.564], [6.253, 9.639, 21.883], [8.776, 6.143, 21.694], [1.977, 2.702, 17.708], [7.409, 7.866, 20.028], [0.164, 7.259, 11.184], [6.867, 6.742, 11.748], [8.801, 5.923, 14.192], [0.748, 0.905, 17.417], [7.723, 4.225, 20.037], [7.592, 0.915, 20.037], [0.458, 4.59, 16.685], [3.595, 2.425, 14.794], [0.907, 0.194, 12.978], [8.125, 4.632, 15.96], [6.253, 2.819, 15.619], [8.683, 0.4, 13.175], [3.424, 5.918, 13.78], [5.808, 8.494, 16.352], [8.471, 2.419, 15.715], [4.701, 9.517, 13.158], [7.288, 2.436, 17.915], [5.763, 0.614, 13.252]]}, "structure_after_r2SCAN": {"cell_angstrom": [10.5, 10.5, 29.0], "elements": "Si Si O O Si O O Si O Si Si Si O O O O Si Si O O O O Si O O O O O Si O Si O O O O O Si O Si O Si O O O O O O O O O Si O Si Si Si Si O Si O O O O O Si Si O O O O O O Si O O O O O O Hf O O O O O Hf O O Hf O Hf O O Hf O O O Hf Hf O Hf Hf O O Hf O O O O Hf Hf O Hf Hf Hf O O O O Hf O O O O O O O Hf O Hf Hf O O Hf O O O O Hf Hf Hf O Hf O O O O Sm Ga Sm Sm O O Sm O O O O O Sm O Sm Ga O O", "tags": "10011110111001011101001010100101101010011100011111101000111000010011101011221221211222222111112112122221121222212121111222111111212221212121112211111111111111111111", "positions_angstrom": [[7.18, 0.954, 12.615], [10.06, 7.42, 6.392], [2.42, 7.739, 7.531], [3.753, 7.751, 9.679], [10.089, 0.041, 13.962], [0.498, 3.405, 9.485], [6.429, 3.67, 10.653], [6.4, 3.985, 6.939], [6.939, 0.586, 11.071], [2.182, 0.228, 12.017], [0.317, 3.976, 12.997], [7.18, 6.887, 6.086], [9.618, 8.591, 7.444], [3.142, 1.482, 12.346], [2.889, 2.609, 8.455], [0.654, 9.005, 9.72], [9.674, 3.082, 10.352], [7.342, 4.692, 9.716], [6.654, 5.325, 5.996], [4.603, 3.674, 12.705], [2.307, 5.9, 5.735], [6.117, 7.909, 5.355], [6.208, 3.765, 12.277], [0.992, 3.598, 6.929], [4.094, 4.891, 9.96], [8.722, 7.001, 5.526], [10.174, 9.015, 14.526], [6.251, 1.048, 8.502], [8.091, 9.01, 7.809], [7.187, 2.578, 12.896], [3.432, 8.661, 8.381], [1.69, 0.68, 10.571], [3.146, 9.418, 12.022], [0.709, 1.144, 8.376], [8.873, 4.503, 10.274], [4.889, 4.062, 7.508], [3.255, 2.808, 13.2], [2.571, 5.163, 8.209], [4.986, 8.916, 5.98], [3.026, 7.428, 15.275], [1.357, 10.376, 9.22], [1.971, 3.796, 12.942], [0.806, 8.001, 5.488], [0.138, 6.085, 7.153], [6.625, 2.439, 6.357], [4.01, 7.481, 17.816], [8.716, 1.876, 9.744], [9.697, 0.693, 19.259], [10.163, 2.928, 11.898], [6.905, 6.198, 9.962], [3.729, 6.416, 10.613], [2.778, 10.134, 8.373], [9.606, 8.296, 15.915], [1.266, 2.675, 8.264], [3.678, 4.028, 8.575], [6.469, 0.862, 6.878], [9.758, 9.207, 17.228], [6.709, 9.006, 15.108], [0.01, 5.53, 12.656], [7.447, 4.266, 8.138], [7.717, 10.283, 6.822], [4.834, 8.659, 7.587], [3.55, 8.438, 5.294], [7.507, 0.748, 9.589], [1.484, 5.181, 6.983], [7.299, 7.582, 7.572], [2.313, 6.39, 11.43], [8.03, 9.72, 9.261], [6.922, 0.106, 15.311], [5.354, 0.035, 5.953], [4.85, 6.728, 11.81], [2.321, 7.546, 5.916], [6.092, 8.515, 13.64], [1.852, 4.505, 20.005], [3.196, 4.416, 23.569], [5.642, 7.91, 23.617], [4.85, 9.53, 19.169], [5.962, 6.158, 21.804], [7.078, 0.91, 22.084], [6.83, 5.146, 12.841], [3.241, 6.155, 21.608], [8.016, 8.071, 15.375], [10.057, 6.747, 15.856], [8.495, 9.658, 21.608], [7.079, 4.409, 22.09], [8.449, 7.91, 23.565], [3.195, 0.911, 23.56], [1.83, 7.907, 22.086], [5.637, 0.905, 23.609], [8.185, 6.048, 19.479], [2.03, 0.943, 19.817], [10.04, 3.79, 14.414], [5.934, 8.008, 18.26], [2.19, 4.944, 15.41], [8.443, 0.912, 23.561], [2.225, 9.715, 17.575], [4.974, 1.231, 15.142], [9.743, 6.158, 23.194], [8.474, 7.283, 12.108], [1.83, 4.409, 22.091], [4.495, 9.656, 23.188], [5.96, 2.66, 21.802], [0.715, 9.658, 21.806], [3.331, 5.769, 16.825], [10.215, 1.016, 15.227], [5.641, 4.405, 23.62], [9.801, 5.062, 18.847], [8.489, 2.663, 21.608], [4.492, 6.156, 23.196], [1.827, 0.91, 22.089], [3.24, 2.666, 21.61], [6.119, 4.416, 16.804], [7.082, 7.908, 22.09], [2.969, 2.973, 19.206], [0.711, 6.157, 21.799], [9.681, 7.594, 19.497], [3.797, 10.028, 14.617], [6.792, 6.154, 17.966], [8.47, 2.505, 19.293], [8.447, 4.416, 23.566], [3.243, 9.656, 21.604], [0.71, 2.658, 21.799], [1.574, 6.08, 17.751], [4.604, 0.48, 16.888], [9.531, 2.635, 17.491], [4.987, 5.466, 15.582], [8.748, 9.442, 19.355], [7.224, 9.593, 18.05], [9.742, 9.657, 23.195], [0.856, 6.271, 19.514], [0.392, 7.906, 23.616], [0.386, 0.91, 23.618], [4.492, 2.658, 23.195], [1.891, 7.99, 19.974], [0.39, 4.406, 23.616], [4.254, 4.301, 17.944], [3.199, 7.909, 23.558], [2.902, 9.662, 19.505], [9.741, 2.659, 23.193], [3.597, 8.977, 16.322], [4.554, 1.82, 19.373], [5.864, 0.797, 18.484], [5.966, 9.657, 21.796], [8.489, 6.16, 21.608], [1.783, 2.808, 17.66], [7.156, 7.872, 19.949], [0.032, 7.193, 11.039], [6.755, 6.731, 11.719], [8.684, 5.922, 14.176], [0.598, 0.878, 17.498], [7.455, 4.244, 19.945], [7.299, 0.919, 19.966], [0.27, 4.513, 16.677], [3.42, 2.417, 14.719], [0.836, 0.116, 12.925], [7.978, 4.587, 15.934], [6.036, 2.831, 15.513], [8.625, 0.402, 13.178], [3.29, 5.903, 13.704], [5.647, 8.492, 16.233], [8.293, 2.326, 15.606], [4.628, 9.496, 13.06], [6.993, 2.45, 17.847], [5.67, 0.608, 13.15]]}, "notes_on_the_results": {"known_limit": "Where our DFT code holds a lanthanide's 4f shell in the core, it uses pslibrary's PAW files with an added f projector. That projector was set by agreement with VASP, so a repeat in VASP isn't wholly independent. "}, "run_times": ["melt and quench of 2 cells with the learned potential PET-MAD, 64 runs (164 atoms): 3,313 to 5,301 s each on 4 vCPUs (AMD EPYC, Intel Xeon).", "r²SCAN relaxation in our DFT code, 128 runs (164 atoms): 157 to 1,051 s each on 16 vCPUs (AMD EPYC, Intel Xeon).", "HSE06 single point in our DFT code, 4 runs (164 atoms): 526 to 1,251 s each on 16 vCPUs (AMD EPYC, Intel Xeon)."]}